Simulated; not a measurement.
{"formula": "SnO2", "space_group": "Pnma", "property": "band gap", "method": {"name": "HSE06, without phonons or spin–orbit coupling, but for the values that name the coupling", "program": "dft", "known_error": "In our tests on 31 oxides and halides of Zn, Cd, Ga, In, Ge, Sn or Sb, HSE06's gap was nearly always narrower than the measured one, by 0.55 eV on average."}, "notes": ["HSE06's band edges were sought on its k-mesh, at points where the ground state's bands lie at or near their edges, and where its own levels pointed to a narrower gap. So a place that symmetry doesn't fix is usually taken from those bands, and is only rough.", "The change that spin–orbit coupling makes to the gap is from HSE06 made self-consistent with it.", "Coordinates of k are in the reciprocal axes of the conventional cell."], "structure": {"cell": {"a": 9.169, "b": 3.186, "c": 11.218}, "sites": [["Sn", "4c", 0.0593, 0.25, 0.1148], ["Sn", "4c", 0.0798, 0.25, 0.6058], ["O", "4c", 0.0752, 0.25, 0.9272], ["O", "4c", 0.2986, 0.25, 0.6481], ["O", "4c", 0.3838, 0.25, 0.9913], ["O", "4c", 0.4774, 0.25, 0.2148]], "relaxed_in": "r²SCAN", "starting_structure": "a calculated one from the Materials Project"}, "values": {"band_gap_eV": 3.2, "gap_type": "indirect, but nearly direct", "valence_top_at": "near k = (0, 0.25, 0)", "conduction_bottom_at": "Γ", "least_direct_gap_eV": 3.21, "least_direct_gap_at": "Γ", "band_gap_with_spin_orbit_eV": 3.21, "least_direct_gap_with_spin_orbit_eV": 3.22}, "measured": ["Measured on SnO2 (tetragonal, P42/mnm): band gap 3.6 eV.", "Measured on SnO2 (P42/mnm): band gap 3.6 eV (bulk).", "Measured on SnO2 (rutile, P42/mnm): band gap 3.7 eV (0 K).", "Measured on SnO2 (P42/mnm): band gap 3.6 eV (300 K, optical).", "Measured on SnO2 (P42/mnm): band gap 3.6 eV (n-type).", "Measured on SnO2 (P42/mnm): band gap 3.7 eV (n-type)."], "ground_state": {"method": "r²SCAN", "program": "dft", "energy_above_hull_meV_per_atom": 123, "band_gap_eV": 2.17, "band_gap_with_spin_orbit_eV": 2.17, "magnetic_order": "none"}, "notes_on_the_results": {"notes": ["The remaining notes are on the crystal's structure and ground state.", "The crystal lies 123 meV per atom above another structure of this formula, one from the Materials Project in space group P4_2/mnm."]}, "run_times": {"this_property": ["HSE06 single point with band energies, 2 runs (24 atoms): 19 s (12 k-points, bands at 2 k-points) and 25 s (32 k-points, bands at 1 k-point) on 16 vCPUs (Intel Xeon).", "HSE06+SOC single point with band energies (24 atoms, 12 k-points, bands at 2 k-points): 59 s on 32 vCPUs (AMD EPYC).", "Together these used 43 vCPU-minutes."]}}